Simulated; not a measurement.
{"formula": "Au4PbP10", "space_group": "R3m", "property": "spin–orbit splittings at the band edges", "method": {"name": "r²SCAN with spin–orbit coupling", "program": "dft", "known_error": "In our tests on 11 semiconductors with no atom heavier than tellurium, r²SCAN's split-off energies were typically 5% under the measured ones (in Carrier and Wei, arXiv:cond-mat/0403409), while its gaps are usually too narrow, and its spin splittings have had only one test against measurement (Sakano et al., arXiv:1205.3005)."}, "notes": ["The bands, and so the gap, were made self-consistent with spin–orbit coupling, with no atom moved.", "Coordinates of k are in the reciprocal axes of the conventional cell.", "The remaining notes are on the crystal's structure and ground state.", "Without spin–orbit coupling, the gap in r²SCAN of a compound of Pb, Bi or Po can be far wider than the real one, as it is in PbTe and Bi₂Te₃.", "With spin–orbit coupling a gap in r²SCAN is usually too narrow, so it needn't be nearer the real one than the gap without."], "caution": "Some of these results are doubtful; see the notes after them.", "structure": {"cell": {"a": 7.596, "c": 18.542}, "sites": [["Au", "3a", 0, 0, 0], ["Au", "9b", 0.1525, 0.8475, 0.2104], ["Pb", "3a", 0, 0, 0.4347], ["P", "3a", 0, 0, 0.8689], ["P", "9b", 0.156, 0.844, 0.8278], ["P", "9b", 0.1581, 0.8419, 0.7091], ["P", "9b", 0.1749, 0.8251, 0.3374]], "relaxed_in": "r²SCAN", "starting_structure": "a guess, made by putting other elements into another crystal's structure, and relaxing or resizing it with learned potentials"}, "values": {"r²SCAN_gap_without_the_coupling_eV": 0.33, "r²SCAN_gap_with_the_coupling_eV": 0.21, "valence_top_at": "near k = (0.01, 0.01, 0)", "conduction_bottom_at": "zone-boundary point k = (0, 0, 1.5)", "valence_spin_splitting_meV": 10, "valence_spin_splitting_coefficient_α_eV_Å": 0.3, "conduction_spin_splitting_meV": 0, "conduction_spin_splitting_coefficient_α_eV_Å": "under 0.05"}, "ground_state": {"method": "r²SCAN", "program": "dft", "energy_above_hull_meV_per_atom": 0, "magnetic_order": "none"}, "notes_on_the_results": {"notes": ["In so narrow a gap the coupling may have inverted the bands, which this calculation doesn't check.", "r²SCAN's gap with the coupling, 0.21 eV, is well under HSE06's with spin–orbit coupling, 0.52, which can make the spin splittings many times too large.", "Without the coupling, neither edge is a threefold level that lies clear of the other bands, so no split-off energy is given.", "Spins at the valence edge: the band's two branches lie 10 meV apart. The edge lies 0.017 Å⁻¹ from Γ, where time reversal makes them meet, and under 1 meV higher than the band there. Near Γ they part by 2αk, with a linear coefficient α of 0.30 eV Å across [0 0 1] and next to nothing along it. The spins circle round the point at right angles to k, in Rashba's pattern. Their component along any one axis makes up at most 50% of their squared length, with each direction of k weighted by its splitting squared. Rashba's pattern makes up 100% of the spins' squared length, with the same weights.", "Spins at the conduction edge: the band's two branches lie within 1 meV of each other. Near the zone-boundary point k = (0, 0, 1.5) they have no splitting that is linear in k, or one with a coefficient under 0.05 eV Å. The fit gives about 0.036, which is too small to be resolved here."]}, "run_times": {"this_property": ["r²SCAN+SOC single point with band energies (15 atoms, 4×4×4 k-mesh, with a search for the band edges over many further k-points): 77 s on 16 vCPUs (Intel Xeon)."]}}